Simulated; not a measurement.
{"formula": "MnFe3", "space_group": "I4/mmm", "property": "Bader charges", "method": {"name": "r²SCAN, with Bader's analysis of the density", "program": "our DFT code", "known_error": "In our tests on over 100 crystals, our DFT code's and VASP's mean charges of an element differed by 0.01 e in the median, and by about 0.3 e at most, in perchlorates, where our DFT code's match a calculation with all the electrons."}, "notes": ["Sites are numbered by element in the order of the structure's list, and are given only where an element's atoms differ by 0.05 e or more.", "A range is over the atoms of one site, which the magnetic order or its distortion makes unlike.", "A Bader charge is not an oxidation state: in a salt it's usually smaller, and in an alloy it also counts how the atoms share the space.", "Our own script averages the atoms' charges, and gives any maximum of the density on a bond between two like atoms of a non-metal or metalloid to those atoms.", "Electrons between the atoms, as in an electride, count as an atom's unless the density has a maximum there.", "The remaining notes are on the crystal's structure and ground state.", "r²SCAN puts the magnetic metals Cr, Fe and Co too low in energy beside many of their compounds, so one that has been made can seem unstable, most of all where that element is among its competing phases.", "r²SCAN can give a metal moments that are too large, or that the real one lacks, and can choose the wrong order."], "caution": "The crystal's structure or ground state is in some doubt; see the notes after the results.", "structure": {"cell": {"a": 3.817, "c": 6.741}, "sites": [["Mn", "2a", 0, 0, 0], ["Fe", "2b", 0, 0, 0.5], ["Fe", "4d", 0, 0.5, 0.25]], "relaxed_in": "r²SCAN", "starting_structure": "a calculated one from the Alexandria database"}, "values": {"mean_charges_e": {"Mn": 0.34, "Fe": -0.11}, "charges_of_unlike_sites_e": {"Mn": {"from": 0.31, "to": 0.38}, "Fe1": {"from": -0.18, "to": -0.03}, "Fe2": -0.12}, "mean_basin_volumes_Å3": {"Mn": 11.6, "Fe": 12.5}}, "ground_state": {"method": "r²SCAN", "program": "our DFT code", "energy_above_hull_meV_per_atom": 106, "magnetic_order": "ferrimagnetic"}, "notes_on_the_results": {"notes": ["The remaining notes are on the crystal's structure and ground state.", "The crystal's relaxation moved far from the starting structure.", "The crystal's relaxation began in space group Pmmn with 8 atoms in the primitive cell, and ended within 0.03 Å of the higher symmetry of space group I4/mmm.", "In its magnetic order, a distortion shifts atoms by up to 0.03 Å, which is averaged out in the structure that is given."]}, "run_times": {"this_property": ["Our DFT code, r²SCAN single point with Bader charges (8 atoms, 810 k-points, spin-polarised): 66 s on 4 vCPUs (AMD EPYC)."]}}